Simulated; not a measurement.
{"formula": "YbAuSb", "space_group": "P6_3mc", "property": "shifts of the vibrations at Γ with pressure", "method": {"name": "harmonic modes at Γ, from force constants by perturbation theory in r²SCAN, in cells with 2% less and more volume, with the shape and atoms relaxed", "program": "The DFT code, with our own scripts for the modes and their slopes", "known_error": "In our only test on a metal, Sb, the slope was nearly twice the measured one, while in 14 insulators without moments, half of 62 measured slopes, all under 10 cm⁻¹ per GPa, were met within 0.4."}, "notes": ["A Grüneisen parameter is −d ln ν/d ln V, and a slope is that times the frequency over the bulk modulus, both at zero pressure and 0 K.", "Under 50 cm⁻¹ neither a Grüneisen parameter nor a slope counts as a value, since a small error in the forces can change them much.", "In our tests, two codes' Grüneisen parameters differed by up to 0.15 for lines above 170 cm⁻¹, and mostly by up to 0.4 for those from 90 to 150, and none under 90 was compared. For a line near 90 cm⁻¹ that pressure softens fast, they were −5.9 and −4.4.", "In our tests on 20 non-magnetic metals in r²SCAN, 1.5 times the k-points along each axis changed the highest line's Grüneisen parameter by 3% or less in 18, and by 10 and 14% in the other two.", "The k-points can move a metal's low modes far: in our tests a denser mesh raised one by half in one metal, and made a large imaginary one real in another.", "The values leave out spin–orbit coupling.", "The remaining notes are on the crystal's structure and ground state.", "A real form can lie above another if it is made at high pressure or temperature. DFT can also misrank two forms, as r²SCAN puts rutile above anatase, and hcp Co above bcc.", "r²SCAN binds trivalent Yb too weakly, by about 0.6 eV for each Yb atom beyond its usual error, and divalent YbCl₂ by 0.4, in our tests against measurement."], "caution": "Some of these results are doubtful; see the notes after them.", "values": {"highest_mode_slope_cm-1_per_GPa": 4.0, "highest_mode_gruneisen_parameter": 1.8, "least_gruneisen_parameter_of_modes_from_50_cm-1": 1.7, "modes": [{"frequency_cm-1": 49, "symmetry": "B1", "allowed_in": "neither Raman nor infrared", "gruneisen_parameter": null, "slope_cm-1_per_GPa": null, "kinetic_energy_and_motion": "Au 100%"}, {"frequency_cm-1": 52, "symmetry": "E2", "allowed_in": "Raman", "gruneisen_parameter": 2.6, "slope_cm-1_per_GPa": 2.2, "kinetic_energy_and_motion": "Au 62%, Yb 27%"}, {"frequency_cm-1": 53, "symmetry": "A1", "allowed_in": "Raman and infrared", "gruneisen_parameter": 4.8, "slope_cm-1_per_GPa": 4.0, "kinetic_energy_and_motion": "Au 60%, Yb 22%, Sb 18%; stretches Au–Sb"}, {"frequency_cm-1": 80, "symmetry": "E2", "allowed_in": "Raman", "gruneisen_parameter": 1.9, "slope_cm-1_per_GPa": 2.4, "kinetic_energy_and_motion": "Yb 69%, Sb 17%"}, {"frequency_cm-1": 94, "symmetry": "A1", "allowed_in": "Raman and infrared", "gruneisen_parameter": 2.6, "slope_cm-1_per_GPa": 3.9, "kinetic_energy_and_motion": "Sb 57%, Yb 43%"}, {"frequency_cm-1": 94, "symmetry": "E1", "allowed_in": "Raman and infrared", "gruneisen_parameter": 2.1, "slope_cm-1_per_GPa": 3.2, "kinetic_energy_and_motion": "Yb 59%, Au 40%"}, {"frequency_cm-1": 99, "symmetry": "B1", "allowed_in": "neither Raman nor infrared", "gruneisen_parameter": 1.7, "slope_cm-1_per_GPa": 2.7, "kinetic_energy_and_motion": "Yb 94%"}, {"frequency_cm-1": 113, "symmetry": "B1", "allowed_in": "neither Raman nor infrared", "gruneisen_parameter": 2.2, "slope_cm-1_per_GPa": 3.9, "kinetic_energy_and_motion": "Sb 94%; stretches Au–Sb"}, {"frequency_cm-1": 134, "symmetry": "E1", "allowed_in": "Raman and infrared", "gruneisen_parameter": 1.8, "slope_cm-1_per_GPa": 3.8, "kinetic_energy_and_motion": "Sb 74%, Au 20%; stretches Au–Sb"}, {"frequency_cm-1": 139, "symmetry": "E2", "allowed_in": "Raman", "gruneisen_parameter": 1.8, "slope_cm-1_per_GPa": 4.0, "kinetic_energy_and_motion": "Sb 72%, Au 24%; stretches Au–Sb"}], "bulk_modulus_GPa": 63, "percent_change_of_axes_for_1_percent_of_volume": {"a": 0.16, "c": 0.69}}, "structure": {"cell": {"a": 4.67, "c": 7.652}, "sites": [["Yb", "2a", 0, 0, 0], ["Au", "2b", "1/3", "2/3", 0.1857], ["Sb", "2b", "1/3", "2/3", 0.7774]], "relaxed_in": "r²SCAN", "starting_structure": "a measured one from the Crystallography Open Database"}, "ground_state": {"method": "r²SCAN", "program": "dft", "energy_above_hull_meV_per_atom": 21, "magnetic_order": "none"}, "notes_on_the_results": {"notes": ["If it's really a metal, free electrons largely hide the infrared lines.", "A separate calculation of its harmonic spectrum, by frozen waves, found no imaginary mode at its own wavevectors.", "The remaining notes are on the crystal's structure and ground state.", "The crystal lies 21 meV per atom above another structure of this formula, one from OQMD in space group F-43m.", "r²SCAN puts ytterbium's filled 4f states too high, which often closes a gap. In that functional the crystal's electrons nearly fill whole bands, so the real one may well be a semiconductor.", "Spin–orbit coupling takes the ground state's density of states at the Fermi level from 0.15 to 0.25 per eV per atom."]}, "run_times": {"this_property": ["r²SCAN relaxation in a fixed cell, 7 runs (6 atoms, 847 k-points): from 7 s (2 steps) to 25 s (3 steps) on 16 vCPUs, summing to 1.9 min.", "r²SCAN DFPT Γ-point phonons with their ground state, 3 runs (6 atoms, 847 k-points): 3.5 to 16 min each on 16 vCPUs, summing to 30 min.", "Together these used 8.4 vCPU-hours."]}}